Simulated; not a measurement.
{"formula": "CePd2Al3", "space_group": "P6/mmm", "property": "electric field gradients and quadrupole couplings", "method": {"name": "r²SCAN", "program": "our DFT code", "known_error": "In our tests on 74 crystals, none a known magnet or with a U, 83 quadrupole couplings lay typically 10% from the measured ones, but small ones can be far off, and in four salts with nearly degenerate d orbitals Fe's Mössbauer splittings were mostly 1.6 to 3 times too large."}, "notes": ["The gradients are for atoms at rest. Vzz is the tensor's principal value of largest size. A coupling is the size of eQVzz/h, for the isotope's tabulated quadrupole moment Q (Stone, IAEA, INDC(NDS)-0833, 2021).", "Spin–orbit coupling is left out, which can move the gradients at and beside Ce. In our tests it moved some heavy elements' by next to nothing, and Bi's in Bi₂Se₃ by over half.", "The gradient at Pd is what is left of large parts that cancel. In our repeats of gradients over 0.3 × 10²¹ V/m² that passed our other checks, our DFT code's and VASP's sizes differed by over a quarter at 3 of 36 sites of Pd and 12 of 55 of Pt.", "The remaining notes are on the crystal's structure and ground state.", "r²SCAN leaves the 4f electron of trivalent Ce at the Fermi level, which can make an insulator a metal. A partly filled 4f shell has several states in r²SCAN, and a calculation can end in one that is up to 0.1 eV per atom above the lowest.", "r²SCAN can give a metal moments that are too large, or that the real one lacks, and can choose the wrong order."], "caution": "Some of these results are doubtful; see the notes after them.", "values": {"sites": {"Ce": {"Vzz_1e21_V_per_m2": null}, "Pd": {"Vzz_1e21_V_per_m2": -2.74, "asymmetry": 0.09, "isotope": "105Pd", "quadrupole_coupling_size_MHz": 43.7, "highest_NQR_line_MHz": 13.1}, "Al": {"Vzz_1e21_V_per_m2": -1.72, "asymmetry": 0.16, "Vzz_axis": "along c", "isotope": "27Al", "quadrupole_coupling_size_MHz": 6.1, "highest_NQR_line_MHz": 1.82}}}, "structure": {"cell": {"a": 5.443, "c": 4.237}, "sites": [["Ce", "1a", 0, 0, 0], ["Pd", "2c", "1/3", "2/3", 0], ["Al", "3g", 0.5, 0, 0.5]], "relaxed_in": "r²SCAN", "starting_structure": "a measured one from the Crystallography Open Database"}, "ground_state": {"method": "r²SCAN", "program": "our DFT code", "energy_above_hull_meV_per_atom": 0, "magnetic_order": "antiferromagnetic"}, "notes_on_the_results": {"notes": ["In 10²¹ V/m², Vzz comes out as +8.21 (asymmetry 0.18) at Ce. That isn't given as a value, since the f shell may be partly filled, and this calculation can't be relied on for which of its orbitals are filled.", "By Löwdin's projections, Al's p orbital along the axis of Vzz holds 0.87 electrons, and the two across it 0.73 each on average. These counts move charge from anions to cations, so they compare only between sites with like neighbours, and to about 0.03 electron. In our tests an imbalance of under 0.2 electron followed the gradient poorly.", "At Pd, a coarser mesh of k-points may change the gradient by up to a quarter, or by 0.04 × 10²¹ V/m² where it is small.", "The gradients are those of the magnetic state, whose order, uneven filling of the orbitals or slight distortion can give a site a gradient or an asymmetry that the structure's symmetry forbids. Where it makes a site's atoms differ, the largest is given. Vzz runs from −1.72 to −1.64 at Al. An NQR line leaves out the hyperfine field of that order, which would split it.", "The remaining notes are on the crystal's structure and ground state.", "One compound that might be among its lowest competing phases, CePdAl (from the Materials Project, space group Pmmn, with 42 atoms in its primitive cell), went uncalculated, so the energy above the hull may be too low."]}, "run_times": {"this_property": ["Our DFT code, r²SCAN single point with electric field gradients, 3 runs (12 atoms, spin-polarised): from 46 s (500 k-points) to 3.4 min (1,008 k-points) on 16 vCPUs (AMD EPYC), summing to 6.5 min.", "Our DFT code, r²SCAN single point (12 atoms, 500 k-points, spin-polarised): 47 s on 16 vCPUs (AMD EPYC).", "Together these used 1.9 vCPU-hours."]}}